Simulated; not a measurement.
{"formula": "Ca2ZnIn", "space_group": "Fm-3m", "property": "Bader charges", "method": {"name": "r²SCAN, with Bader's analysis of the density", "program": "our DFT code", "known_error": "In our tests on over 100 crystals, our DFT code's and VASP's mean charges of an element differed by 0.01 e in the median, and by about 0.3 e at most, in perchlorates, where our DFT code's match a calculation with all the electrons."}, "notes": ["A Bader charge is not an oxidation state: in a salt it's usually smaller, and in an alloy it also counts how the atoms share the space.", "Our own script averages the atoms' charges, and gives any maximum of the density on a bond between two like atoms of a non-metal or metalloid to those atoms.", "Electrons between the atoms, as in an electride, count as an atom's unless the density has a maximum there."], "values": {"mean_charges_e": {"Ca": 1.31, "Zn": -1.02, "In": -1.6}, "mean_basin_volumes_Å3": {"Ca": 15.5, "Zn": 32.4, "In": 42.7}}, "structure": {"cell": {"a": 7.515}, "sites": [["Ca", "8c", 0.25, 0.25, 0.25], ["Zn", "4a", 0, 0, 0], ["In", "4b", 0.5, 0.5, 0.5]], "relaxed_in": "r²SCAN", "starting_structure": "a calculated one from the Alexandria database"}, "ground_state": {"method": "r²SCAN", "program": "our DFT code", "energy_above_hull_meV_per_atom": 30, "magnetic_order": "none"}, "run_times": {"this_property": ["Our DFT code, r²SCAN single point with Bader charges (4 atoms, 2,000 k-points): 7 s on 4 vCPUs (AMD EPYC)."]}}